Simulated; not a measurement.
{"formula": "CaLaInSn", "space_group": "Pmmm", "property": "plasma frequency and Fermi velocity", "method": {"name": "r²SCAN", "program": "The DFT code and BoltzTraP2 26.3.1", "known_error": "In our tests on 28 metals, its plasma frequencies missed the measured ones by 13% in the median and were mostly too high, most of all in the magnets Fe and FeSn, at 1.7 and 2.6 times the measured."}, "notes": ["BoltzTraP2 interpolated the bands from 14763 irreducible k-points. The sums over the Fermi surface are at 300 K, without spin–orbit coupling. The plasma frequency is Drude's, unscreened. All electrons are taken to have one mean free path λ, which isn't calculated. Correlations that make electrons heavier are left out."], "values": {"plasma_frequency_eV": 3.64, "rms_fermi_velocity_1e5_m_per_s": 5.81, "resistivity_times_mean_free_path_1e-16_ohm_m2": 22.8, "lowest_plasma_frequency_eV": 3.5, "highest_plasma_frequency_eV": 3.77, "resistivity_times_mean_free_path_along_best_axis_1e-16_ohm_m2": 21.7, "resistivity_times_mean_free_path_along_worst_axis_1e-16_ohm_m2": 24.6}, "structure": {"cell": {"a": 4.546, "b": 5.067, "c": 5.123}, "sites": [["Ca", "1a", 0, 0, 0], ["La", "1g", 0, 0.5, 0.5], ["In", "1f", 0.5, 0.5, 0], ["Sn", "1d", 0.5, 0, 0.5]], "relaxed_in": "r²SCAN", "starting_structure": "a calculated one from the Alexandria database"}, "ground_state": {"method": "r²SCAN", "program": "dft", "energy_above_hull_meV_per_atom": 94, "magnetic_order": "none"}, "notes_on_the_results": {"notes": ["The plasma frequency is 3.77 eV along b, 3.64 along c and 3.50 along a, with a root mean square of 3.64. On their own k-mesh, these sums have 0.44 states per eV and atom at the Fermi level.", "The resistivity times λ is 21.7 × 10⁻¹⁶ Ω m² along b, 22.2 along c and 24.6 along a, with a harmonic mean of 22.8."]}, "run_times": {"this_property": ["r²SCAN single point with band energies, 7 runs (4 atoms, 420 k-points): from 11 s to 18 s (both of those: bands at 320 k-points) on 4 vCPUs (AMD EPYC), summing to 1.8 min.", "r²SCAN single point with band energies, 8 runs (4 atoms, 420 k-points): from 8 s (bands at 728 k-points) to 23 s (bands at 3,691 k-points) on 16 vCPUs (AMD EPYC), summing to 2.5 min.", "BoltzTraP2, band interpolation and Boltzmann transport, 4 runs (4 atoms, 4 bands): from 6 s (275 irreducible k-points) to 24 s (1,910 irreducible k-points) on 4 vCPUs (AMD EPYC), summing to 47 s.", "BoltzTraP2, band interpolation and Boltzmann transport, 2 runs (4 atoms, 4 bands): 2.1 min (5,265 irreducible k-points) and 15 min (14,763 irreducible k-points) on 32 vCPUs (AMD EPYC).", "Together these used 9.9 vCPU-hours."]}}